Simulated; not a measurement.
{"formula": "KBr", "space_group": "Fm-3m", "property": "dielectric response", "method": {"name": "r²SCAN perturbation theory for the field, and r²SCAN+rVV10 finite displacements for the vibrations, at 0 K", "program": "dft", "known_error": "In our tests against measurements, in r²SCAN, electronic permittivities of main-group and closed-shell compounds were typically 4% too high (65 crystals), and static ones under 20 were 4% off (85, mostly measured at room temperature)."}, "notes": ["The indices and the reflectance, at normal incidence, hold well below the gap and above the vibrations, and the polarisability is by Clausius and Mossotti's relation.", "The listed frequencies are harmonic, at Γ and transverse, with each degenerate set given once. Stability away from Γ wasn't calculated.", "The remaining notes are on the crystal's structure and ground state.", "The gap of a halide in r²SCAN+rVV10 is typically 25 to 35% too narrow, by our tests."], "caution": "The crystal's structure or ground state is in some doubt; see the notes after the results.", "structure": {"cell": {"a": 6.54}, "sites": [["K", "4a", 0, 0, 0], ["Br", "4b", 0.5, 0.5, 0.5]], "relaxed_in": "r²SCAN+rVV10", "starting_structure": "a measured one from the Crystallography Open Database"}, "values": {"static_permittivity": 4.56, "electronic_permittivity": 2.48, "ionic_permittivity": 2.08, "refractive_index": 1.58, "principal_refractive_indices": [1.575, 1.575, 1.575], "birefringence": 0.0, "reflectance_below_the_gap": 0.05, "electronic_polarisability_Å3_per_formula_unit": 5.52, "static_permittivity_tensor": [[4.56, 0, 0], [0, 4.56, 0], [0, 0, 4.56]], "electronic_permittivity_tensor": [[2.48, 0, 0], [0, 2.48, 0], [0, 0, 2.48]], "born_charges_e": [{"site": "K", "mean": 1.1}, {"site": "Br", "mean": -1.1}], "infrared_active_frequencies_cm-1": [125], "permittivity_that_each_adds": [2.08], "other_optical_frequencies_cm-1": [], "highest_polar_longitudinal_frequency_cm-1": 169}, "measured": ["The measured highest infrared-active phonon that isn't an LO mode is 115 cm⁻¹, at room temperature, by far-infrared transmission, on a film (Fuller, thesis, 1965).", "The measured static permittivity is 4.52, at 4.2 K (quoted by Li, Journal of Physical and Chemical Reference Data, 1976).", "The measured electronic permittivity is 2.34 (quoted by Onishi and Fu, arXiv:2406.06783, 2024).", "The measured refractive index is 1.539, for light of 1,701 nm, at 22 °C, on a single crystal (quoted by Ballard et al., University of Michigan Report 2389-11-S, 1959).", "A measured frequency includes anharmonicity, which a harmonic one leaves out, and a mode that the measurement doesn't see can lie higher.", "A static permittivity can change greatly with temperature where a phonon is soft.", "An index that is measured with visible or near-infrared light lies above its long-wavelength limit, and the more so the nearer the light is to the gap.", "Measured: electronic permittivity 2.35 (290 K).", "Measured: electronic permittivity 2.39 (rock salt).", "Measured: electronic permittivity 2.33 (NaCl type).", "Measured: refractive index 1.53 (infrared).", "Measured: refractive index 1.559 (NaCl type, at 589 nm, 291 K).", "Measured: refractive index 1.54 (infrared window material).", "Measured: static permittivity 4.88 (300 K).", "Measured: static permittivity 4.78 (NaCl structure).", "Measured: zone-centre LO phonon 165 cm⁻¹ (infrared reflectivity oscillator fit)."], "ground_state": {"method": "r²SCAN+rVV10", "program": "dft", "energy_above_hull_meV_per_atom": 0, "magnetic_order": "none"}, "notes_on_the_results": {"notes": ["The ions' part of the static permittivity comes from the vibration at 125 cm⁻¹, whose kinetic energy is 67% K and 33% Br.", "The structure's symmetry forbids piezoelectricity.", "The remaining notes are on the crystal's structure and ground state.", "Learned potentials relaxed some other structures of this formula and put them higher, and DFT didn't calculate them, so one may still be lower."]}, "run_times": {"this_property": ["r²SCAN+rVV10 finite-difference Γ-point phonons with their ground state (2 atoms, 5×5×5 k-mesh): 8 s on 4 vCPUs (AMD EPYC).", "r²SCAN DFPT permittivity and Born charges with their ground state (2 atoms, 5×5×5 k-mesh, further k-points of its own for the field's response): 7 s on 4 vCPUs (AMD EPYC).", "Together these used 60 vCPU-seconds."]}}